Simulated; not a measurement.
{"formula": "KCeAgS3", "space_group": "Cmcm", "property": "spin–orbit splittings at the band edges", "method": {"name": "r²SCAN with spin–orbit coupling", "program": "dft", "known_error": "In our tests on 11 semiconductors with no atom heavier than tellurium, r²SCAN's split-off energies were typically 5% under the measured ones (in Carrier and Wei, arXiv:cond-mat/0403409), while its gaps are usually too narrow, and its spin splittings have had only one test against measurement (Sakano et al., arXiv:1205.3005)."}, "notes": ["The bands, and so the gap, were made self-consistent with spin–orbit coupling, with no atom moved.", "The crystal has an inversion, which with time reversal keeps every level twofold, so no band's spins are split.", "Coordinates of k are in the reciprocal axes of the conventional cell.", "The remaining notes are on the crystal's structure and ground state.", "r²SCAN leaves the 4f electron of trivalent Ce at the Fermi level, which can make an insulator a metal. A partly filled 4f shell has several states in r²SCAN, and a calculation can end in one that is up to 0.1 eV per atom above the lowest.", "r²SCAN+rVV10 puts Cu's and Ag's filled d levels too high, so such a compound's gap is typically 0.6 to 1.1 eV too narrow, and can close."], "caution": "The crystal's structure or ground state is in some doubt; see the notes after the results.", "structure": {"cell": {"a": 4.123, "b": 13.677, "c": 10.521}, "sites": [["K", "4c", 0, 0.2584, 0.25], ["Ag", "4c", 0, 0.543, 0.25], ["Ce", "4a", 0, 0, 0], ["S", "4c", 0, 0.9342, 0.25], ["S", "8f", 0, 0.3708, 0.5439]], "relaxed_in": "r²SCAN+rVV10", "starting_structure": "a guess, made by putting other elements into another crystal's structure, and relaxing or resizing it with learned potentials"}, "values": {"r²SCAN_gap_without_the_coupling_eV": 1.1, "r²SCAN_gap_with_the_coupling_eV": 0.98, "valence_top_at": "near k = (0, 1, 0.21)", "conduction_bottom_at": "zone-boundary point k = (0.5, 0.5, 0)", "valence_spin_splitting_meV": 0, "valence_spin_splitting_coefficient_α_eV_Å": 0, "conduction_spin_splitting_meV": 0, "conduction_spin_splitting_coefficient_α_eV_Å": 0}, "ground_state": {"method": "r²SCAN+rVV10", "program": "dft", "energy_above_hull_meV_per_atom": 0, "magnetic_order": "none"}, "notes_on_the_results": {"notes": ["Without the coupling, neither edge is a threefold level that lies clear of the other bands, so no split-off energy is given.", "The remaining notes are on the crystal's structure and ground state.", "Its Ce comes out tetravalent, with no moment, which is doubtful in a compound without N, O, F or Cl: in our tests Ce was trivalent in all 30 such compounds that had a gap and a measured structure, though most of their formulas ask for that. So the real crystal, if it exists, may have moments on Ce, and then a narrower gap or none, whatever the method's usual error."]}, "run_times": {"this_property": ["r²SCAN single point, 2 runs (12 atoms): 16 s (48 k-points) and 29 s (144 k-points) on 4 vCPUs (Intel Xeon).", "r²SCAN single point with band energies, 3 runs (12 atoms, 48 k-points): from 20 s (bands at 19 k-points) to 32 s (bands at 52 k-points) on 4 vCPUs (Intel Xeon), summing to 74 s.", "r²SCAN+SOC single point with band energies (12 atoms, 48 k-points, with a search for the band edges over many further k-points): 24 s on 16 vCPUs (Intel Xeon).", "Together these used 14 vCPU-minutes."]}}